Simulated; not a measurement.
{"material": "Pnma NiSi(111) on I-43m Pd₁₆S₇(110)", "family": "joints between two conductors", "design": {"substrate": "Pd16S7", "film": "NiSi", "fit": 1}, "method": "One abrupt interface between two stoichiometric slabs in vacuum, at 0 K, with the film strained to the substrate. Each crystal was relaxed beforehand in r²SCAN+rVV10 in VASP. The learned potential PET-MAD ranked its faces and endings, and with D3 chose the arrangement, and but for a ferromagnet set the film's thinning and inner displacements and each slab's far face, which DFT holds as they are. r²SCAN+rVV10 in our DFT code (PAW, 480 eV, dipole correction) relaxed up to 6 Å on each side of the interface, and the same atoms of each slab alone, for up to three pairs of endings. The values are those of the pair with the highest work of separation less what its two cuts cost in the potential.", "check_against_measurements": {"summary": "The works were compared with published values for 30 pairs. The 6 pairs of solid elements, whose values rest on estimated surface energies, were 0.27 J/m² off (root mean square), but the 24 of a metal on a carbide, nitride or boride, mostly measured as liquid drops and then raised by 28% (the median by which the solid metals' calculated surface energies exceed their liquids' measured surface tensions), were 1.3 J/m² too high on average, and their differences hardly beat predicting none (1.15 against 1.26 J/m²). The work functions of 41 faces, nearly all of elements, were 0.31 eV off, and 0.11 eV too low on average. Works between other compounds, and the distance, are unchecked. About a fifth of the library was added after this comparison: most of its magnets, ordered alloys and semimetals, every crystal of over 24 atoms, and those with Pr, Nd or a noble gas.", "properties": {"work of separation": {"bar": "missed, with an error in a change of 1.18 J/m², against a bar of 0.45 and 1.44 for predicting no change", "least_change_taken_as_resolved": "1.45 J/m²"}, "contact potential": {"bar": "missed, with an error in a change of 0.41 eV, against a bar of 0.30 and 0.82 for predicting no change", "least_change_taken_as_resolved": "0.45 eV"}}}, "known_limit": "Where a line on other endings gives only their values, their warnings weren't printed. Such an ending may have a field, charge in its bands, next to no gap or rearranged atoms, as about half of those in a test of junctions did.", "warnings": ["Nothing tests whether the two crystals would react, or whether this interface could be grown. Other faces, endings or oxygen contents can give very different values."], "caution": "Some of these results are doubtful; see the notes after them.", "substrate": {"formula": "Pd16S7", "space_group": "I-43m", "lattice_lengths_A": [8.956, 8.956, 8.956], "face": "(110)", "cells_in_the_ending": 1, "outer_planes_before_relaxing": "Pd₃, PdS at 0.6 Å, Pd₂ at 1.1 Å, S₂ at 1.7 Å", "bare_work_function_eV": 4.89}, "film": {"formula": "NiSi", "space_group": "Pnma", "lattice_lengths_A": [5.109, 3.329, 5.567], "face": "(111)", "cells_in_the_ending": 1, "outer_planes_before_relaxing": "Ni₂, NiSi at 1.1 Å, NiSi₂ at 1.4 Å, Si at 1.8 Å", "bare_work_function_eV": 4.55}, "fit": "3 cells of NiSi(111) on 2 of Pd₁₆S₇(110), with [10-1] along [1-1-1], in 113.4 Å² and 212 atoms; the film is strained by +2.8% and −3.1% in the plane and +0.3% along its normal", "values": {"work_of_separation_J_per_m2": 3.29, "shortest_distance_across_A": 2.16, "contact_potential_eV": -0.35}, "standard_errors": {"work_of_separation_J_per_m2": 0.09, "contact_potential_eV": 0.12, "shortest_distance_across_A": 0.08}, "definitions": {"work_of_separation_J_per_m2": "The energy to part the interface into two relaxed slabs, with the film still strained.", "shortest_distance_across_A": "The shortest distance between an atom of the substrate and one of the film.", "contact_potential_eV": "The film's work function less the substrate's, on the bare faces that join.", "standard_errors": "Rough allowances for tied endings, a field in a slab or charge in r²SCAN's bands. They aren't statistical, and leave out the method's own error."}, "search": ["the learned potential PET-MAD, with D3's dispersion, relaxed 96 placings of 6 pairs of endings, and has a work of separation of 3.49 J/m² for this one", "Pd₁₆S₇ ends, before relaxing and in one cell of its face, in Pd₃, PdS at 0.6 Å, Pd₂ at 1.1 Å, S₂ at 1.7 Å", "NiSi ends, before relaxing and in one cell of its face, in Ni₂, NiSi at 1.1 Å, NiSi₂ at 1.4 Å, Si at 1.8 Å"], "other_endings": ["in the same DFT with NiSi ending in Ni, NiSi at 0.8 Å, NiSi₂ at 1.2 Å, Si at 1.5 Å, which ranks 0.06 J/m² behind: contact potential −0.10 eV and work of separation 3.11 J/m²", "in the same DFT with NiSi ending in NiSi, NiSi₂ at 0.4 Å, Si at 0.8 Å, Ni₂ at 1.6 Å, which ranks 0.11 J/m² behind: contact potential −0.10 eV and work of separation 3.18 J/m²", "another pair of endings ties with the first, in this ranking or in the potential's alone, so its values could have come first"], "bonding": "shortest distance across 2.16 Å (Ni–S, the film's atom first); contacts within 1.17 times their covalent radii and 0.7 Å of both atoms' shortest: Ni–S 3.5 per nm² at 2.16–2.48 Å, Si–Pd 13.2 per nm² at 2.33–2.86 Å, Ni–Pd 26.4 per nm² at 2.46–3.08 Å", "structure": {"cell_A": [[7.756, 0.0, 0.0], [2.585, 14.626, 0.0], [0.0, 0.0, 38.4]], "symbols": "Pd Pd Pd Pd S S S Pd Pd Pd S Pd Pd Pd S S Pd Pd Pd S Pd Pd Pd Pd Pd Pd Pd S S S Pd Pd Pd S Pd Pd Pd S S Pd Pd Pd S Pd Pd Pd Pd Pd Pd Pd S S S Pd Pd Pd S Pd Pd Pd S S Pd Pd Pd S Pd Pd Pd Pd Pd Pd Pd S S S Pd Pd Pd S Pd Pd Pd S S Pd Pd Pd S Pd Pd Pd Si Ni Si Si Ni Si Ni Ni Si Ni Si Si Ni Si Ni Ni Si Ni Si Si Ni Si Ni Ni Si Ni Si Si Ni Si Ni Ni Si Ni Si Si Ni Si Ni Ni Si Ni Si Si Ni Si Ni Ni Si Ni Si Si Ni Si Ni Ni Si Ni Si Si Ni Si Ni Ni Si Ni Si Si Ni Si Ni Ni Si Ni Si Si Ni Si Ni Ni Si Ni Si Si Ni Si Ni Ni Si Ni Si Si Ni Si Ni Ni Si Ni Si Si Ni Si Ni Ni Si Ni Si Si Ni Si Ni Ni Si Ni Si Si Ni Si Ni Ni", "substrate_atoms": 92, "positions_from_the_learned_potential_A": [[6.0, 0.08, 7.87], [5.83, 5.69, 7.87], [1.34, 5.61, 7.7], [4.84, 3.13, 7.71], [2.66, 3.76, 7.5], [4.93, 14.61, 7.56], [6.96, 2.21, 7.56], [0.66, 0.94, 9.04], [7.36, 3.87, 9.12], [3.78, 0.91, 9.12], [4.37, 6.18, 9.59], [2.2, 3.11, 9.65], [2.19, 5.79, 10.27], [4.73, 3.99, 10.27], [5.13, 1.8, 10.74], [7.75, 5.43, 10.74], [2.16, 0.3, 11.28], [7.32, 2.13, 11.28], [4.74, 6.71, 11.79], [1.77, 2.51, 11.89], [6.43, 4.56, 12.36], [4.74, 0.27, 12.36], [3.19, 4.5, 12.46], [0.74, 3.69, 13.95], [3.2, 1.98, 13.9], [6.45, 1.87, 13.9], [7.38, 6.67, 14.02], [0.06, 0.07, 13.87], [5.03, 3.67, 13.97], [1.8, 5.94, 13.96], [3.26, 4.47, 15.38], [4.76, 0.22, 15.48], [6.42, 4.52, 15.63], [1.66, 2.66, 15.9], [4.83, 6.68, 16.05], [7.24, 2.07, 16.52], [2.12, 0.45, 16.35], [7.67, 5.42, 17.38], [5.08, 1.59, 17.28], [4.62, 3.77, 17.68], [2.2, 5.64, 17.54], [1.93, 3.04, 18.22], [4.37, 5.98, 18.23], [3.21, 0.68, 18.81], [7.05, 3.51, 18.82], [0.35, 0.68, 18.75], [3.42, 7.4, 7.87], [3.25, 13.0, 7.87], [6.51, 12.92, 7.7], [2.25, 10.44, 7.71], [7.83, 11.08, 7.5], [7.52, 7.3, 7.56], [4.37, 9.52, 7.56], [5.83, 8.26, 9.04], [4.77, 11.18, 9.12], [8.95, 8.22, 9.12], [9.54, 13.49, 9.59], [7.37, 10.43, 9.65], [7.36, 13.1, 10.27], [2.14, 11.31, 10.27], [2.54, 9.12, 10.74], [5.16, 12.75, 10.74], [7.33, 7.62, 11.28], [4.74, 9.45, 11.28], [9.92, 14.02, 11.79], [6.94, 9.82, 11.89], [3.85, 11.88, 12.36], [2.16, 7.59, 12.36], [8.36, 11.82, 12.46], [5.99, 10.96, 13.83], [8.34, 9.19, 14.0], [3.88, 9.13, 13.89], [4.81, 14.0, 13.85], [5.22, 7.32, 13.93], [2.37, 10.88, 13.83], [6.99, 13.21, 13.89], [8.5, 11.72, 15.45], [2.23, 7.56, 15.55], [3.77, 11.8, 15.38], [7.37, 9.79, 16.1], [9.94, 13.97, 15.93], [5.15, 9.63, 16.29], [7.42, 7.66, 16.93], [5.19, 12.9, 16.73], [3.04, 9.11, 17.04], [2.27, 11.12, 17.76], [7.33, 13.0, 17.5], [7.15, 10.38, 18.55], [9.49, 13.32, 18.08], [1.77, 8.07, 18.74], [5.07, 12.67, 18.97], [4.78, 8.28, 18.56], [6.97, 13.9, 30.9], [7.43, 11.7, 30.69], [2.79, 2.33, 30.74], [2.69, 14.34, 30.74], [2.31, 0.06, 30.46], [6.0, 2.61, 30.39], [4.45, 1.16, 29.59], [8.62, 13.66, 29.28], [7.0, 12.15, 28.54], [0.52, 0.17, 28.4], [2.79, 0.34, 28.22], [3.41, 2.79, 28.23], [5.65, 2.98, 28.03], [6.03, 0.76, 27.86], [7.04, 13.84, 27.07], [8.64, 11.7, 26.87], [0.17, 0.38, 26.13], [3.98, 3.03, 25.91], [5.41, 12.94, 25.78], [3.38, 0.81, 25.7], [5.67, 0.96, 25.58], [8.62, 13.37, 25.36], [7.04, 11.8, 24.64], [4.33, 14.52, 24.41], [3.62, 3.26, 23.61], [4.03, 0.99, 23.45], [6.29, 1.17, 23.3], [5.98, 13.39, 23.25], [8.26, 13.57, 23.1], [1.8, 1.57, 22.98], [0.19, 0.05, 22.15], [5.26, 2.85, 22.04], [3.86, 1.21, 21.17], [6.55, 13.59, 21.05], [8.72, 14.04, 20.79], [7.02, 1.84, 20.86], [1.48, 1.97, 20.84], [4.38, 14.37, 20.49], [3.74, 3.04, 20.01], [5.58, 1.17, 19.4], [3.52, 9.03, 30.9], [3.98, 6.83, 30.69], [9.68, 12.08, 30.74], [7.0, 9.46, 30.74], [9.2, 9.81, 30.46], [5.14, 12.36, 30.39], [3.59, 10.91, 29.59], [5.17, 8.79, 29.28], [3.56, 7.27, 28.54], [7.41, 9.92, 28.4], [1.93, 10.09, 28.22], [2.55, 12.54, 28.23], [4.79, 12.73, 28.03], [5.17, 10.51, 27.86], [3.59, 8.96, 27.07], [5.19, 6.83, 26.87], [7.06, 10.13, 26.13], [3.12, 12.78, 25.91], [1.96, 8.06, 25.78], [2.52, 10.56, 25.7], [4.8, 10.71, 25.58], [5.17, 8.5, 25.36], [3.58, 6.92, 24.63], [8.63, 9.63, 24.38], [2.77, 12.97, 23.62], [3.13, 10.75, 23.43], [5.4, 10.94, 23.25], [2.55, 8.51, 23.27], [4.79, 8.71, 23.13], [8.62, 11.34, 22.96], [7.02, 9.77, 22.12], [4.35, 12.53, 21.88], [2.71, 11.01, 21.18], [3.05, 8.74, 21.03], [5.3, 8.9, 20.84], [6.08, 11.31, 20.63], [8.28, 11.72, 20.78], [8.63, 9.52, 20.35], [2.68, 12.88, 19.96], [4.21, 10.48, 19.63], [7.83, 4.15, 30.9], [0.54, 1.95, 30.69], [6.23, 7.21, 30.74], [3.56, 4.59, 30.74], [5.75, 4.93, 30.46], [1.69, 7.49, 30.39], [7.9, 6.04, 29.59], [1.73, 3.91, 29.28], [7.86, 2.4, 28.54], [3.97, 5.04, 28.4], [6.24, 5.21, 28.22], [6.86, 7.67, 28.23], [9.1, 7.86, 28.03], [1.72, 5.63, 27.86], [7.9, 4.09, 27.07], [1.74, 1.95, 26.87], [3.61, 5.25, 26.13], [7.43, 7.91, 25.91], [6.27, 3.19, 25.78], [6.82, 5.68, 25.7], [1.36, 5.84, 25.58], [1.72, 3.62, 25.36], [7.93, 2.04, 24.67], [5.19, 4.78, 24.37], [7.02, 8.08, 23.63], [7.42, 5.87, 23.36], [1.95, 6.03, 23.23], [6.91, 3.63, 23.37], [1.44, 3.8, 23.08], [5.07, 6.45, 22.85], [3.55, 4.87, 21.95], [8.62, 7.75, 21.95], [6.97, 6.26, 21.16], [7.49, 4.04, 21.26], [1.87, 4.16, 20.48], [2.42, 6.57, 20.68], [4.74, 6.62, 20.59], [5.39, 4.43, 20.32], [7.07, 8.0, 19.81], [8.4, 5.75, 19.52]], "relaxed_positions_A": [[6.0, 0.08, 7.87], [5.83, 5.69, 7.87], [1.34, 5.61, 7.7], [4.84, 3.13, 7.71], [2.66, 3.76, 7.5], [4.93, 14.61, 7.56], [6.96, 2.21, 7.56], [0.66, 0.94, 9.04], [7.36, 3.87, 9.12], [3.78, 0.91, 9.12], [4.37, 6.18, 9.59], [2.2, 3.11, 9.65], [2.19, 5.79, 10.27], [4.73, 3.99, 10.27], [5.13, 1.8, 10.74], [7.75, 5.43, 10.74], [2.16, 0.3, 11.28], [7.32, 2.13, 11.28], [4.74, 6.71, 11.79], [1.77, 2.51, 11.89], [6.43, 4.56, 12.36], [4.74, 0.27, 12.36], [3.19, 4.5, 12.46], [0.77, 3.69, 13.92], [3.18, 2.0, 13.92], [6.45, 1.86, 13.91], [7.38, 6.66, 14.01], [0.04, 0.04, 13.87], [5.04, 3.67, 13.98], [1.8, 5.95, 13.97], [3.24, 4.48, 15.37], [4.76, 0.22, 15.47], [6.42, 4.53, 15.63], [1.66, 2.65, 15.88], [4.84, 6.67, 16.09], [7.24, 2.07, 16.52], [2.12, 0.45, 16.36], [7.71, 5.39, 17.37], [5.08, 1.58, 17.31], [4.58, 3.77, 17.68], [2.22, 5.62, 17.59], [1.88, 3.0, 18.24], [4.38, 5.98, 18.27], [3.19, 0.69, 18.85], [6.98, 3.46, 18.87], [0.31, 0.67, 18.8], [3.42, 7.4, 7.87], [3.25, 13.0, 7.87], [6.51, 12.92, 7.7], [2.25, 10.44, 7.71], [7.83, 11.08, 7.5], [7.52, 7.3, 7.56], [4.37, 9.52, 7.56], [5.83, 8.26, 9.04], [4.77, 11.18, 9.12], [8.95, 8.22, 9.12], [9.54, 13.49, 9.59], [7.37, 10.43, 9.65], [7.36, 13.1, 10.27], [2.14, 11.31, 10.27], [2.54, 9.12, 10.74], [5.16, 12.75, 10.74], [7.33, 7.62, 11.28], [4.74, 9.45, 11.28], [9.92, 14.02, 11.79], [6.94, 9.82, 11.89], [3.85, 11.88, 12.36], [2.16, 7.59, 12.36], [8.36, 11.82, 12.46], [6.03, 10.94, 13.85], [8.36, 9.2, 14.03], [3.86, 9.1, 13.88], [4.81, 14.0, 13.85], [5.2, 7.27, 13.94], [2.4, 10.88, 13.85], [6.99, 13.22, 13.88], [8.51, 11.7, 15.43], [2.24, 7.54, 15.57], [3.79, 11.83, 15.41], [7.34, 9.77, 16.09], [9.94, 13.98, 15.95], [5.12, 9.61, 16.26], [7.44, 7.63, 16.92], [5.23, 12.91, 16.73], [3.05, 9.08, 17.06], [2.33, 11.12, 17.74], [7.36, 13.0, 17.48], [7.29, 10.38, 18.54], [9.52, 13.29, 18.07], [1.74, 8.07, 18.76], [5.12, 12.66, 18.98], [4.8, 8.31, 18.57], [6.96, 13.92, 30.95], [7.42, 11.72, 30.74], [2.78, 2.35, 30.79], [2.69, 14.36, 30.79], [2.3, 0.07, 30.51], [5.99, 2.63, 30.43], [4.44, 1.18, 29.64], [8.61, 13.68, 29.33], [6.99, 12.17, 28.59], [0.51, 0.19, 28.45], [2.78, 0.36, 28.27], [3.4, 2.81, 28.27], [5.64, 3.0, 28.08], [6.02, 0.77, 27.91], [7.03, 13.86, 27.12], [8.63, 11.72, 26.91], [0.16, 0.4, 26.18], [3.97, 3.05, 25.96], [5.4, 12.96, 25.83], [3.37, 0.82, 25.75], [5.66, 0.98, 25.62], [8.61, 13.39, 25.41], [7.03, 11.82, 24.69], [4.32, 14.55, 24.46], [3.61, 3.28, 23.64], [4.03, 1.02, 23.51], [6.29, 1.19, 23.33], [5.96, 13.42, 23.27], [8.25, 13.59, 23.14], [1.79, 1.59, 23.0], [0.17, 0.05, 22.17], [5.25, 2.85, 22.06], [3.81, 1.2, 21.21], [6.55, 13.57, 21.05], [8.73, 13.99, 20.8], [7.02, 1.84, 20.87], [1.48, 1.96, 20.86], [4.37, 14.34, 20.49], [3.72, 3.03, 20.01], [5.55, 1.15, 19.47], [3.51, 9.05, 30.95], [3.98, 6.84, 30.74], [9.67, 12.1, 30.79], [7.0, 9.48, 30.79], [9.19, 9.82, 30.51], [5.13, 12.38, 30.43], [3.58, 10.93, 29.64], [5.17, 8.81, 29.33], [3.55, 7.29, 28.59], [7.41, 9.94, 28.45], [1.92, 10.11, 28.27], [2.54, 12.56, 28.27], [4.78, 12.75, 28.08], [5.16, 10.52, 27.91], [3.58, 8.98, 27.12], [5.18, 6.85, 26.91], [7.05, 10.15, 26.18], [3.11, 12.8, 25.96], [1.95, 8.08, 25.83], [2.51, 10.58, 25.75], [4.79, 10.73, 25.62], [5.16, 8.51, 25.41], [3.58, 6.94, 24.68], [8.61, 9.65, 24.44], [2.78, 12.99, 23.65], [3.14, 10.77, 23.5], [5.4, 10.96, 23.29], [2.52, 8.54, 23.3], [4.78, 8.71, 23.17], [8.62, 11.35, 23.01], [7.03, 9.78, 22.19], [4.35, 12.51, 21.9], [2.69, 10.99, 21.24], [3.04, 8.71, 21.06], [5.3, 8.92, 20.85], [6.09, 11.26, 20.6], [8.27, 11.69, 20.84], [8.63, 9.5, 20.39], [2.7, 12.83, 19.97], [4.16, 10.49, 19.65], [7.82, 4.17, 30.95], [0.53, 1.97, 30.74], [6.23, 7.23, 30.79], [3.55, 4.61, 30.79], [5.75, 4.95, 30.51], [1.68, 7.51, 30.43], [7.89, 6.06, 29.64], [1.72, 3.93, 29.33], [7.86, 2.42, 28.59], [3.96, 5.06, 28.45], [6.23, 5.23, 28.27], [6.85, 7.69, 28.27], [9.09, 7.88, 28.08], [1.71, 5.65, 27.91], [7.89, 4.11, 27.12], [1.73, 1.97, 26.91], [3.6, 5.27, 26.18], [7.42, 7.93, 25.96], [6.26, 3.21, 25.83], [6.82, 5.7, 25.75], [1.35, 5.86, 25.62], [1.71, 3.64, 25.41], [7.93, 2.06, 24.72], [5.18, 4.81, 24.42], [7.02, 8.09, 23.66], [7.43, 5.88, 23.4], [1.97, 6.05, 23.24], [6.89, 3.66, 23.41], [1.42, 3.82, 23.13], [5.05, 6.46, 22.88], [3.54, 4.87, 21.96], [8.62, 7.73, 21.97], [6.96, 6.26, 21.18], [7.49, 4.04, 21.29], [1.85, 4.14, 20.45], [2.41, 6.54, 20.66], [4.73, 6.64, 20.63], [5.38, 4.44, 20.34], [7.05, 7.99, 19.81], [8.36, 5.74, 19.52]], "largest_force_eV_per_A": 0.019}, "notes_on_the_results": {"warnings": ["The interface has rearranged, moving an atom of Pd in Pd₁₆S₇ by 1.5 Å. The work includes that, and another search could end elsewhere."]}, "run_times": ["structure search with the learned potential PET-MAD and D3 (212 atoms): 835 s on 16 vCPUs (AMD EPYC).", "r²SCAN+rVV10 relaxation of a slab in our DFT code, 7 runs (92 to 212 atoms): 112 to 697 s each on 16 vCPUs (AMD EPYC, Intel Xeon).", "r²SCAN+rVV10 single point of a slab in our DFT code, 7 runs (92 to 212 atoms): 61 to 408 s each on 16 vCPUs (AMD EPYC, Intel Xeon)."]}